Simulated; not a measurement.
{"formula": "AgAl5", "space_group": "P4/mmm", "property": "relaxed structure and formation energy", "method": {"name": "r²SCAN", "program": "dft", "known_error": "On alloys and other crystals with few anions or none in our tests, it missed measured formation enthalpies by 0.05 eV per atom and volumes by 1.5% on average. Its competing phases and elements may have used any of our builds. Put on one zero, their energies agreed within 0.13 meV per atom in nine of ten, but about one magnetic run in fifty ended in another state."}, "notes": ["A learned potential took the relaxation's first steps, and DFT finished it. No distortion of lower symmetry was looked for, except any that an order of spins or orbitals brings, so the crystal may be unstable against one.", "The hull is built from a list of measured and predicted phases of these elements, in the same method. Most of those were relaxed by a learned potential and then loosely by DFT, which in a few left the potential's cell as it was.", "In our tests the cohesive energies of 22 transition metals missed by 0.4 eV per atom on average, and a compound carries its elements' errors in proportion.", "The states at the Fermi level are averaged over about 0.1 eV.", "A label such as Al1 counts that element's sites, in the structure's order.", "The formation energy is relative to fcc Ag and fcc Al."], "caution": "Some of these results are doubtful; see the notes after them.", "structure": {"cell": {"a": 2.868, "c": 11.779}, "sites": [["Ag", "1a", 0, 0, 0], ["Al", "1d", 0.5, 0.5, 0.5], ["Al", "2g", 0, 0, 0.3348], ["Al", "2h", 0.5, 0.5, 0.1686]], "relaxed_in": "r²SCAN", "before_relaxation": {"source": "a calculated one from the Alexandria database", "space_group": "P4/mmm", "cell": {"a": 2.905, "c": 11.861}, "sites": [["Ag", "1a", 0, 0, 0], ["Al", "1d", 0.5, 0.5, 0.5], ["Al", "2g", 0, 0, 0.3368], ["Al", "2h", 0.5, 0.5, 0.1677]]}}, "values": {"formation_energy_eV_per_atom": 0.013, "energy_above_hull_meV_per_atom": 28, "cohesive_energy_eV_per_atom": 3.46, "band_gap_eV": 0.0, "states_at_fermi_level_per_eV_per_atom": 0.35, "unenhanced_sommerfeld_coefficient_mJ_per_K2_per_mol_of_atoms": 0.83, "density_g_per_cm3": 4.16, "volume_Å3_per_atom": 16.15, "magnetic_order": "none", "dimensions_of_bonding": 3, "is_polar": false, "nearest_neighbours_Å": {"Al–Al": 2.81, "Ag–Al": 2.84}, "neighbours": {"Ag": "8 Al at 2.84 Å and 4 Ag at 2.87 Å [cuboctahedron]", "Al1": "12 Al (8 at 2.81 and 4 at 2.87 Å) [cuboctahedron]", "Al2": "12 Al (4 at 2.81, 4 at 2.82 and 4 at 2.87 Å) [cuboctahedron]", "Al3": "8 Al (4 at 2.82 and 4 at 2.87 Å) and 4 Ag at 2.84 Å [cuboctahedron]"}, "lowest_mixture_of_other_formulas": [{"formula": "Al", "share_of_atoms": 0.667}, {"formula": "AgAl", "space_group": "Pmmn", "share_of_atoms": 0.333, "formation_energy_eV_per_atom": -0.043, "structure_is_from": "Alexandria"}], "energy_above_that_mixture_meV_per_atom": 28}, "notes_on_the_results": {"notes": ["Another structure of this formula, one from Alexandria in space group P-3m1, lies 12 meV per atom below the crystal. That structure has a formation energy of 0.002 eV per atom and 16.2 Å³ per atom, and is listed with 6 atoms in its primitive cell. On its own mesh of k-points, that structure's gap is zero in r²SCAN.", "No moments survive from a start with parallel spins."]}, "run_times": {"relaxation_and_ground_state": ["The learned potential PET-MAD, first guess at the structure, which DFT may not use (6 atoms): 9 s on 4 vCPUs (Intel Xeon).", "r²SCAN single point, 4 runs (6 atoms): from 6 s (324 k-points, light settings) to 23 s (864 k-points) on 4 vCPUs (Intel Xeon), summing to 60 s.", "r²SCAN relaxation (6 atoms, 392 k-points, 5 steps): 17 s on 4 vCPUs (Intel Xeon).", "r²SCAN relaxation (6 atoms, 864 k-points, 6 steps): 7 s on 16 vCPUs (Intel Xeon).", "r²SCAN single point with band energies (6 atoms, 484 k-points, bands at 207 k-points): 25 s on 4 vCPUs (Intel Xeon).", "Together these used 9.3 vCPU-minutes."]}}